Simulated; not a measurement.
{"formula": "Mg5Pt3", "space_group": "I4/mcm", "property": "electric field gradients and quadrupole couplings", "method": {"name": "r²SCAN", "program": "dft", "known_error": "These runs use's own PAW data, which differ from the ground state's."}, "notes": ["The gradients are for atoms at rest. Vzz is the tensor's principal value of largest size. A coupling is the size of eQVzz/h, for the isotope's tabulated quadrupole moment Q (Stone, IAEA, INDC(NDS)-0833, 2021). A site's number counts its element's sites in the structure's order.", "Spin–orbit coupling is left out, which can move the gradients at and beside Pt. In our tests it moved some heavy elements' by next to nothing, and Bi's in Bi₂Se₃ by over half."], "caution": "Some of these results are doubtful; see the notes after them.", "values": {"sites": {"Mg1": {"Vzz_1e21_V_per_m2": 0.98, "asymmetry": 0.0, "isotope": "25Mg", "quadrupole_coupling_size_MHz": 4.71, "highest_NQR_line_MHz": 1.41}, "Mg2": {"Vzz_1e21_V_per_m2": 0.73, "asymmetry": 0.32, "isotope": "25Mg", "quadrupole_coupling_size_MHz": 3.5, "highest_NQR_line_MHz": 1.03}, "Pt1": {"Vzz_1e21_V_per_m2": -58.4, "asymmetry": 0.0, "Vzz_axis": "along c (towards a neighbouring Pt)"}, "Pt2": {"Vzz_1e21_V_per_m2": 6.88, "asymmetry": 0.55, "Vzz_axis": "at right angles to c"}}}, "structure": {"cell": {"a": 10.234, "c": 5.314}, "sites": [["Mg", "4b", 0, 0.5, 0.25], ["Mg", "16k", 0.0784, 0.2173, 0], ["Pt", "4a", 0, 0, 0.25], ["Pt", "8h", 0.1615, 0.6615, 0]], "relaxed_in": "r²SCAN", "starting_structure": "a guess, made by putting other elements into another crystal's structure, and relaxing or resizing it with learned potentials"}, "ground_state": {"method": "r²SCAN", "program": "dft", "energy_above_hull_meV_per_atom": 47, "magnetic_order": "none"}, "notes_on_the_results": {"notes": ["By Löwdin's projections in the DFT code, Pt1's d orbitals hold 9.48 electrons, and dxy + dx²−y² − (dxz + dyz)/2 − dz² is +0.12, with z along the axis of Vzz; Pt2's d orbitals hold 9.55 electrons, and dxy + dx²−y² − (dxz + dyz)/2 − dz² is −0.01, with z along the axis of Vzz. These counts move charge from anions to cations, so they compare only between sites with like neighbours, and to about 0.03 electron. A positive imbalance makes Vzz more positive, but uneven p orbitals, which aren't counted, often outweigh it.", "The gradient at Pt1 and Pt2 is what is left of large parts that cancel.", "At Mg1 and Mg2, a coarser mesh of k-points may change the gradient by up to a quarter, or by 0.04 × 10²¹ V/m² where it is small.", "We haven't compared a gradient at Pt1 and Pt2 with measurement, so the known error doesn't cover it.", "The remaining notes are on the crystal's structure and ground state.", "Another structure of this formula, one from Alexandria in space group C2/m, lies 5 meV per atom below the crystal."]}, "run_times": {"this_property": ["r²SCAN single point with electric field gradients (16 atoms, 768 k-points): 94 s on 4 vCPUs (Intel Xeon).", "r²SCAN single point with electric field gradients on a coarser k-mesh as a check (16 atoms, 320 k-points): 60 s on 4 vCPUs (Intel Xeon).", "r²SCAN single point (16 atoms, 320 k-points): 78 s on 4 vCPUs (Intel Xeon).", "Together these used 15 vCPU-minutes."]}}